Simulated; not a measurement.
{"formula": "ZnSc2S4", "space_group": "Fd-3m", "property": "elastic stiffness", "method": {"name": "r²SCAN, from the stresses under strains of about 1% with the atoms relaxed, at 0 K", "program": "dft", "known_error": "In our tests of r²SCAN on semiconductors and insulators without moments, the bulk modulus was typically 6% from the measured one (167 crystals), and the shear modulus 4%, mostly too high (57)."}, "notes": ["The constants are the independent ones, in Voigt's notation.", "The first three moduli are a polycrystal's, as Hill's means of Reuss's and Voigt's bounds, and they give the sound speeds and the Debye temperature. The hydrostatic bulk modulus is a single crystal's, in the limit of zero pressure. The minimum conductivity is Cahill's estimate of what vibrations alone would carry in the same solid fully disordered, at high temperature, and isn't the crystal's.", "An elastically stable crystal can still have unstable vibrations."], "caution": "The crystal's structure or ground state is in some doubt; see the notes after the results.", "structure": {"origin_choice": 2, "cell": {"a": 10.491}, "sites": [["Zn", "8a", 0.125, 0.125, 0.125], ["Sc", "16d", 0.5, 0.5, 0.5], ["S", "32e", 0.2545, 0.2545, 0.2545]], "relaxed_in": "r²SCAN", "starting_structure": "a calculated one from the Materials Project"}, "values": {"bulk_modulus_GPa": 82.3, "shear_modulus_GPa": 37.1, "young_modulus_GPa": 96.8, "poisson_ratio": 0.3, "elastically_stable": true, "elastic_constants_GPa": {"C11": 119, "C12": 63.7, "C44": 45.0}, "density_g_per_cm3": 3.26, "hydrostatic_bulk_modulus_GPa": 82.3, "bulk_modulus_bounds_GPa": [82.3, 82.3], "shear_modulus_bounds_GPa": [36.1, 38.1], "universal_anisotropy_index": 0.28, "bulk_over_shear_modulus": 2.22, "young_moduli_along_x_y_z_GPa": [75.1, 75.1, 75.1], "linear_compressibilities_along_x_y_z_per_TPa": [4.05, 4.05, 4.05], "longitudinal_sound_speed_km_per_s": 6.36, "transverse_sound_speed_km_per_s": 3.37, "mean_sound_speed_km_per_s": 3.77, "debye_temperature_K": 409, "minimum_lattice_thermal_conductivity_W_per_m_K": 0.97}, "ground_state": {"method": "r²SCAN", "program": "dft", "energy_above_hull_meV_per_atom": 3, "magnetic_order": "none"}, "notes_on_the_results": {"notes": ["The remaining notes are on the crystal's structure and ground state.", "Learned potentials relaxed some other structures of this formula and put them higher, and DFT didn't calculate them, so one may still be lower.", "At its size, the gap in r²SCAN is typically 20 to 40% too narrow, by our tests, and can be under half the real one."]}, "run_times": {"this_property": ["r²SCAN relaxation in a fixed cell for the elastic constants, 3 runs (14 atoms, 6×6×6 k-mesh): from 5 s (1 step) to 37 s (5 steps) on 16 vCPUs, summing to 70 s."]}}